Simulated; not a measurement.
{"formula": "Hf5ZnSb3", "space_group": "P6_3/mcm", "property": "orbital make-up of the electronic states", "method": {"name": "r²SCAN, with Löwdin's projections of the states", "program": "our DFT code", "known_error": "In our tests on 61 crystals, our DFT code and VASP agreed within 0.05 eV on a centre and 1 point on a share nine times in ten, but another choice of orbitals often changes a share by 10 to 60% of itself, and typically moves a centre by 0.1 eV, or by 0.3 for an early metal's d and 0.7 for a metal's p."}, "notes": ["Our DFT code projects the states on free atoms' orbitals, made orthogonal by Löwdin's method, and our own script averages over energy, so counts and shares are approximate.", "A shell's centre is the mean energy of the middle 80% of its filled states, over all its element's atoms, and its marks are the means around their 10% and 90% points. Its count includes its share of the bonds, so a formally empty shell has one too.", "In our tests against measurement (in arXiv:1505.05245 and arXiv:2007.11150), r²SCAN put the d states of Zn and Cd 1.6 to 3.2 eV too high.", "Energies are from the Fermi level, and states are counted down to −17 eV. A shell may have gaps between its marks, so its centre is a mean and needn't be a level. Weight in a distant band can pull a mark far out, and the centre too.", "Densities of states are of both spins, and are converged to about 5%, except beside narrow peaks and in dips. Those at the Fermi level are averaged over about 0.1 eV, so beside a steep edge they take in its tail.", "The rest of the states lies in shells that aren't named, such as most elements' outer s, or in no orbital, as between the atoms. Most metals' empty p shells aren't projected on, so their neighbours' counts and shares take in part of that weight.", "These states are calculated without spin–orbit coupling, which would split Hf 5d and Sb 5p."], "values": {"filled_shells": {"Hf 5d": {"electrons_per_atom": 3.4, "centre_eV": -2.38, "lower_mark_eV": -6.9, "upper_mark_eV": -0.5}, "Zn 3d": {"electrons_per_atom": 9.9, "centre_eV": -7.6, "lower_mark_eV": -7.8, "upper_mark_eV": -7.4}, "Sb 5s": {"electrons_per_atom": 1.4, "centre_eV": -10.74, "lower_mark_eV": -11.8, "upper_mark_eV": -7.5}, "Sb 5p": {"electrons_per_atom": 3.5, "centre_eV": -4.18, "lower_mark_eV": -6.4, "upper_mark_eV": -2.3}}, "states_at_the_fermi_level_per_eV_per_atom": 0.41, "mean_states_per_eV_per_atom_in_ranges_from_the_fermi_level": {"−1.5 to 0 eV": 0.65, "−0.3 to 0 eV": 0.42, "0 to 0.3 eV": 0.4, "0 to 1.5 eV": 0.49}, "shares_at_the_fermi_level_percent": {"Hf 5d": 78, "Sb 5p": 7, "Sb 5s": 1, "the rest": 13}, "states_at_the_fermi_level_per_eV_per_atom_of_its_element": {"Hf 5d": 0.57, "Zn 3d": 0.015, "Sb 5s": 0.018, "Sb 5p": 0.08}}, "structure": {"cell": {"a": 8.557, "c": 5.748}, "sites": [["Hf", "4d", "1/3", "2/3", 0], ["Hf", "6g", 0.2679, 0, 0.25], ["Zn", "2b", 0, 0, 0], ["Sb", "6g", 0.6137, 0, 0.25]], "relaxed_in": "r²SCAN", "starting_structure": "a calculated one from the Materials Project"}, "ground_state": {"method": "r²SCAN", "program": "our DFT code", "energy_above_hull_meV_per_atom": 0, "magnetic_order": "none"}, "notes_on_the_results": {"notes": ["Within 1.5 eV of the Fermi level the density of states, per eV and atom and averaged over about 0.1 eV, is highest (0.89) at −1.20 eV. It stays above half of that from −1.83 to −0.43 eV, which reaches beyond those 1.5 eV. Within 1.5 eV of the Fermi level it is lowest (0.32) at +0.85 eV."]}, "run_times": {"this_property": ["Our DFT code, r²SCAN single point with density of states (18 atoms, 150 k-points, 972-point k-mesh for the density of states): 62 s on 16 vCPUs (AMD EPYC)."]}}